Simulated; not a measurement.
{"formula": "Ca3YZr2As6", "space_group": "C2/m", "property": "electric field gradients and quadrupole couplings", "method": {"name": "r²SCAN", "program": "dft", "known_error": "In our tests on 74 crystals, 83 quadrupole couplings of various elements lay typically 10% from the measured ones, and within 25% four times in five, though small ones can be far off."}, "notes": ["The gradients are for atoms at rest. Vzz is the tensor's principal value of largest size. A coupling is the size of eQVzz/h, for the isotope's tabulated quadrupole moment Q (Stone, IAEA, INDC(NDS)-0833, 2021). A site's number counts its element's sites in the structure's order."], "caution": "Some of these results are doubtful; see the notes after them.", "structure": {"cell": {"a": 6.982, "b": 12.093, "c": 7.199, "beta": 108.9}, "sites": [["Ca", "2a", 0, 0, 0], ["Ca", "4g", 0, 0.3362, 0], ["Y", "2d", 0, 0.5, 0.5], ["Zr", "4h", 0, 0.1673, 0.5], ["As", "4i", 0.2309, 0, 0.7283], ["As", "8j", 0.2492, 0.3274, 0.7291]], "relaxed_in": "r²SCAN", "starting_structure": "a calculated one from the Alexandria database"}, "values": {"sites": {"Ca1": {"Vzz_1e21_V_per_m2": -1.12, "asymmetry": 0.2, "isotope": "43Ca", "quadrupole_coupling_size_MHz": 1.11, "highest_NQR_line_MHz": 0.237}, "Ca2": {"Vzz_1e21_V_per_m2": 0.6, "asymmetry": 0.06, "isotope": "43Ca", "quadrupole_coupling_size_MHz": 0.589, "highest_NQR_line_MHz": 0.126}, "Y": {"Vzz_1e21_V_per_m2": -0.82, "asymmetry": 0.02}, "Zr": {"Vzz_1e21_V_per_m2": -1.21, "asymmetry": 0.03, "isotope": "91Zr", "quadrupole_coupling_size_MHz": 5.14, "highest_NQR_line_MHz": 1.54}, "As1": {"Vzz_1e21_V_per_m2": -2.57, "asymmetry": 0.17, "Vzz_axis": "towards a neighbouring Ca", "isotope": "75As", "quadrupole_coupling_size_MHz": 19.4, "highest_NQR_line_MHz": 9.73}, "As2": {"Vzz_1e21_V_per_m2": -2.44, "asymmetry": 0.27, "Vzz_axis": "towards a neighbouring Ca", "isotope": "75As", "quadrupole_coupling_size_MHz": 18.4, "highest_NQR_line_MHz": 9.3}}}, "ground_state": {"method": "r²SCAN", "program": "dft", "energy_above_hull_meV_per_atom": 29, "magnetic_order": "none"}, "notes_on_the_results": {"notes": ["By Löwdin's projections, As1's p orbital along the axis of Vzz holds 1.37 electrons, and the two across it 1.34 each on average; As2's p orbital along the axis of Vzz holds 1.37 electrons, and the two across it 1.34 each on average. These counts move charge from anions to cations, so they compare only between sites with like neighbours, and to about 0.03 electron. In our tests an imbalance of under 0.2 electron followed the gradient poorly.", "At Ca1, Ca2, Y and Zr, a coarser mesh of k-points may change the gradient by up to a quarter, or by 0.04 × 10²¹ V/m² where it is small."]}, "run_times": {"this_property": ["r²SCAN single point with electric field gradients, 2 runs (12 atoms): 12 s (288 k-points) and 24 s (9×9×9 k-mesh) on 16 vCPUs (AMD EPYC).", "r²SCAN single point (12 atoms, 288 k-points): 21 s on 16 vCPUs (AMD EPYC).", "Together these used 15 vCPU-minutes."]}}